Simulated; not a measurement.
{"formula": "Ba2Cd3Bi4", "space_group": "Cmce", "property": "Bader charges", "method": {"name": "r²SCAN+rVV10, with Bader's analysis of the density", "program": "our DFT code", "known_error": "In our tests on over 100 crystals, our DFT code's and VASP's mean charges of an element differed by 0.01 e in the median, and by about 0.3 e at most, in perchlorates, where our DFT code's match a calculation with all the electrons."}, "notes": ["Sites are numbered by element in the order of the structure's list, and are given only where an element's atoms differ by 0.05 e or more.", "A Bader charge is not an oxidation state: in a salt it's usually smaller, and in an alloy it also counts how the atoms share the space.", "Our own script averages the atoms' charges, and gives any maximum of the density on a bond between two like atoms of a non-metal or metalloid to those atoms.", "Electrons between the atoms, as in an electride, count as an atom's unless the density has a maximum there.", "The values leave out spin–orbit coupling."], "values": {"mean_charges_e": {"Ba": 1.25, "Cd": 0.15, "Bi": -0.73}, "charges_of_unlike_sites_e": {"Cd1": 0.21, "Cd2": 0.11, "Bi1": -0.67, "Bi2": -0.8}, "mean_basin_volumes_Å3": {"Ba": 28.8, "Cd": 24.1, "Bi": 38.4}}, "structure": {"cell": {"a": 6.959, "b": 17.47, "c": 9.321}, "sites": [["Ba", "8f", 0, 0.1168, 0.4233], ["Cd", "4a", 0, 0, 0], ["Cd", "8e", 0.25, 0.2806, 0.25], ["Bi", "8e", 0.25, 0.4492, 0.25], ["Bi", "8f", 0, 0.1865, 0.0564]], "relaxed_in": "r²SCAN+rVV10", "starting_structure": "a calculated one from the Materials Project"}, "ground_state": {"method": "r²SCAN+rVV10", "program": "our DFT code", "energy_above_hull_meV_per_atom": 0, "magnetic_order": "none"}, "run_times": {"this_property": ["Our DFT code, r²SCAN+rVV10 single point with Bader charges (18 atoms, 160 k-points): 50 s on 16 vCPUs (AMD EPYC)."]}}